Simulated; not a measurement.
{"formula": "SrPd6Ga12", "space_group": "R-3m", "property": "optical response and colour of a metal", "method": {"name": "r²SCAN", "program": "dft", "known_error": "In our tests on 21 metals, its reflectance near 633 nm missed the measured one by 4 percentage points in the median, but by 19 to 28 in copper, TiN and AuAl₂, and in an earlier test by 38 in VN."}, "notes": ["The spectrum is that of independent particles, without local fields or spin–orbit coupling. The free electrons' damping isn't calculated, but taken as 0.1 eV. The transitions between bands are smeared by 0.1 eV, and their lifetimes, which would smooth peaks and dips, are left out.", "A reflectance is a flat surface's at normal incidence, and the colour is that of its mirror reflection in daylight. They and ε are means over polarisations. The film is free-standing and has that mean ε, and the sunlight is AM1.5G. The sphere is far smaller than the wavelength, and a value for a range is a mean over photon energy. The dip is the lowest clear local minimum from 390 to 750 nm, and its place is only rough.", "The lowest plasmon is taken as the first energy at which ε₁ rises through zero with an ε₂ under 2, or under 5 if that zero is sharp. The strongest peak of energy loss can lie far higher. Over 8 eV ε₁ often grazes zero, so the plasmon can be many eV wide, and another zero could have counted. Its energy hasn't been tested against measurement."], "values": {"unscreened_plasma_energy_of_free_electrons_eV": 2.7, "polarisation_of_plasmon_and_onset": "none, as they are those of the mean ε", "lowest_plasmon_eV": 14.36, "interband_onset_eV": null, "reflectance_percent": {"450 nm": 67, "550 nm": 63, "633 nm": 64, "650 nm": 64}, "permittivity_at_633_nm": {"ε1": -6.7, "ε2": 31}, "dip_in_reflectance": {"wavelength_nm": 740, "reflectance_percent": 62}, "interband_ε2": {"0.5 eV": 86, "0.75 eV": 61, "1 eV": 55, "1.25 eV": 44, "1.5 eV": 36, "2 eV": 30, "3 eV": 12, "5 eV": 6.6}, "plasmonic_quality_−ε1/ε2_at_633_nm": 0.22, "colour_CIELAB": {"L*": 84, "a*": 1, "b*": -2, "C*": 2}, "sunlight_absorbed_by_an_opaque_piece_percent": 35, "daylight_through_a_10_nm_film_percent": 15, "width_of_hyperbolic_range_eV": 0.0, "absorption_of_a_small_sphere_in_water_um2_per_um3": {"400 to 700 nm": 12, "700 to 1350 nm": 3.7}, "mean_interband_ε2_from_800_to_2500_nm": 53}, "structure": {"cell": {"a": 11.261, "c": 8.956}, "sites": [["Sr", "3a", 0, 0, 0], ["Pd", "18h", 0.1424, 0.8576, 0.5695], ["Ga", "18g", 0.3895, 0, 0.5], ["Ga", "18h", 0.0847, 0.9153, 0.316]], "relaxed_in": "r²SCAN", "starting_structure": "a calculated one from the Alexandria database"}, "ground_state": {"method": "r²SCAN", "program": "dft", "energy_above_hull_meV_per_atom": 48, "magnetic_order": "none"}, "notes_on_the_results": {"notes": ["The free electrons' plasma energy is 2.70 eV (2.7 across c and 2.8 along c). The mean ε₁ first rises through zero at 0.64 eV, but with an ε₂ of 69 that is too damped to count as a plasmon. The lowest zero that is sharp, or has little loss, is the plasmon at 14.36 eV.", "The mean ε₂ of the transitions between bands is already over 1 at 0.3 eV, the lowest energy that is looked at, so no onset is given. A clear window, in which it stays under 1 just above the plasmon, is looked for only where the plasmon lies under 5 eV.", "At 633 nm, depending on the polarisation, it reflects 66% across c and 60% along c, a contrast of 7 points by the unrounded values.", "The absorption of a small sphere of it in water has no strong, clear peak between 0.5 and 5 eV, but rises to 82 μm² per μm³ by 5 eV. The sphere's plasmon needs ε₁ near −3.5 and a small ε₂.", "From 0.38 eV to 0.71 eV, ε₁ is negative for one polarisation and positive for another, and that is the widest of several such stretches. But to count as hyperbolic it has to be larger in size than ε₂ in both, and no such range is 0.05 eV wide. Within that stretch it comes nearest at 0.68 eV, where ε is 6.9 + 75i across c and −6.2 + 47i along c."]}, "run_times": {"this_property": ["r²SCAN single point with independent-particle optics (19 atoms, 6×6×6 k-mesh, 270 bands, k·p interpolation between the k-points): 1.7 min on 16 vCPUs (Intel Xeon)."]}}